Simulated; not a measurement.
{"formula": "Cs2KCeF6", "space_group": "Fm-3m", "property": "Bader charges", "method": {"name": "r²SCAN+U (U = 1 eV on Ce), with Bader's analysis of the density", "program": "our DFT code", "known_error": "In our tests on over 100 crystals, our DFT code's and VASP's mean charges of an element differed by 0.01 e in the median, and by about 0.3 e at most, in perchlorates, where our DFT code's match a calculation with all the electrons."}, "notes": ["A Bader charge is not an oxidation state: in a salt it's usually smaller, and in an alloy it also counts how the atoms share the space.", "Our own script averages the atoms' charges, and gives any maximum of the density on a bond between two like atoms of a non-metal or metalloid to those atoms.", "The remaining notes are on the crystal's structure and ground state.", "In our tests on UO₂, CeO₂ and CeF₃, the gap in r²SCAN+U was about 1 to 3 eV too narrow (against the measured gaps in Chen and Kaltsoyannis, J. Phys. Chem. C 126, 11426, 2022; Lukens et al., Chemical Science, 2023; and Itoh et al., Journal of Luminescence, 2009).", "r²SCAN+U can choose the wrong magnetic order, or give one to a crystal that really has none."], "caution": "The crystal's structure or ground state is in some doubt; see the notes after the results.", "structure": {"cell": {"a": 9.658}, "sites": [["Cs", "8c", 0.25, 0.25, 0.25], ["K", "4a", 0, 0, 0], ["Ce", "4b", 0.5, 0.5, 0.5], ["F", "24e", 0.2633, 0, 0]], "relaxed_in": "r²SCAN+U (U = 1 eV on Ce)", "starting_structure": "a calculated one from the Materials Project"}, "values": {"mean_charges_e": {"Cs": 0.92, "K": 0.88, "Ce": 2.27, "F": -0.83}, "mean_basin_volumes_Å3": {"Cs": 38.7, "K": 18.2, "Ce": 17.8, "F": 18.6}}, "ground_state": {"method": "r²SCAN+U", "program": "our DFT code", "energy_above_hull_meV_per_atom": 12, "magnetic_order": "ferromagnetic", "kind_of_order_is_decided_in_this_method": false}, "notes_on_the_results": {"notes": ["The remaining notes are on the crystal's structure and ground state.", "Another structure of this formula, one from Alexandria in space group P-1, lies 10 meV per atom below the crystal.", "The magnetic order is undecided, since the lowest states are too close to rank with confidence."]}, "run_times": {"this_property": ["Our DFT code, r²SCAN+U single point with Bader charges (10 atoms, 6×6×6 k-mesh, spin-polarised): 43 s on 4 vCPUs (Intel Xeon)."]}}